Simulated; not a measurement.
{"formula": "Ba0.631Ca0.369O", "space_group": "Fm-3m", "property": "random alloy", "of": {"alloy": "Ba1-xCaxO", "x": 0.369}, "method": {"name": "r²SCAN on a special quasirandom cell of 130 atoms, at 0 K and without the entropy of mixing; the gap is HSE06's without spin–orbit coupling, self-consistent on one k-point, plus what a dense mesh adds in the end members, and with degenerate band edges averaged", "program": "The DFT code, and icet 4.0 for the arrangement", "known_error": "In our tests on 150 semiconductors to which it gave 1 to 4 eV, HSE06 missed the measured gap by 0.3 eV on average, and was up to about 1 eV too narrow in ionic ones."}, "notes": ["The gap with spin–orbit coupling is HSE06's, less the 0.03 eV that the coupling takes from the end members' gaps in r²SCAN, in proportion.", "That figure is of the gap at X, which is 3.32 eV in BaO and 5.73 in CaO.", "The distances are means over each shared site's 6 nearest atoms.", "The formation energy is relative to bcc Ba, fcc Ca and O₂ molecules.", "Our list of phases has no other structure of this formula, so none was compared."], "caution": "Some of these results are doubtful; see the notes after them.", "values": {"band_gap_eV": 3.8, "band_gap_with_spin_orbit_eV": 3.77, "gap_type": null, "bowing_at_this_x_eV": null, "end_members_gaps_in_this_structure_eV": {"BaO": 3.32, "CaO": 5.31}, "mixing_energy_meV_per_atom": 90.0, "interaction_parameter_eV_per_shared_site": 0.773, "formation_energy_eV_per_atom": -2.839, "density_g_per_cm3": 5.24, "volume_Å3_per_atom": 18.6, "volume_above_vegards_law_percent": 1.8, "mean_nearest_neighbour_distances_Å": {"Ba–O": 2.73, "Ca–O": 2.54}}, "structure": {"cell": {"a": 5.299}, "sites": [[{"Ba": 0.631, "Ca": 0.369}, "4a", 0, 0, 0], ["O", "4b", 0.5, 0.5, 0.5]], "relaxed_in": "r²SCAN", "starting_structure": "one between the relaxed BaO and CaO, both begun in the structure of BaO, which is a measured one from the Crystallography Open Database"}, "ground_state": {"method": "r²SCAN", "program": "dft", "energy_above_hull_meV_per_atom": 90}, "notes_on_the_results": {"notes": ["The valence top has only 24% of its weight at X, unlike an end member's, so the gap counts as neither direct nor indirect. It may be narrower in a larger cell.", "The bowing has no value, since a band edge is unlike the end members'. Taken as they stand, the gaps would give 1.77 eV.", "The structure is the supercell's average, in BaO's symmetry, and the atoms lie up to 0.50 Å from its sites. A learned potential took the relaxation's first steps, and DFT finished it."]}, "run_times": {"this_property": ["The learned potential PET-MAD, first guess at the structure, which DFT may not use, 2 runs (2 atoms): 9 to 11 s each on 4 vCPUs (AMD EPYC).", "r²SCAN single point, 6 runs (2 atoms): from 4 s (6×6×6 k-mesh, spin-polarised) to 7 s (520 k-points) on 4 vCPUs, summing to 30 s.", "r²SCAN relaxation, 2 runs (2 atoms, 4 steps): 5 s (6×6×6 k-mesh) and 5 s (7×7×7 k-mesh) on 4 vCPUs.", "r²SCAN relaxation (130 atoms, 2×2×2 k-mesh, 6 steps): 3.3 min on 16 vCPUs (AMD EPYC).", "r²SCAN single point with band energies, 7 runs (2 atoms): from 4 s (6×6×6 k-mesh, bands at 17 k-points) to 5 s (7×7×7 k-mesh, bands at 73 k-points) on 4 vCPUs, summing to 30 s.", "r²SCAN single point with band energies (130 atoms, 1 k-point, bands at 4 k-points): 61 s on 16 vCPUs (AMD EPYC).", "The learned potential PET-MAD, relaxations of the shaken end members, with the choice of their supercell (130 atoms): 63 s on 4 vCPUs (AMD EPYC).", "HSE06 single point with band energies, 4 runs (2 atoms, bands at 2 k-points): from 6 s (6×6×6 k-mesh) to 8 s (65 k-points) on 16 vCPUs (AMD EPYC), summing to 26 s.", "icet and the learned potential PET-MAD, search for a special quasirandom structure, and its relaxation to start DFT from (130 atoms): 2.2 min on 4 vCPUs (AMD EPYC).", "r²SCAN+SOC single point with band energies, 2 runs (2 atoms, 65 k-points, bands at 2 k-points): 6 s each on 4 vCPUs (AMD EPYC).", "HSE06 single point with unfolded bands (130 atoms, 1 k-point, bands at 2 k-points): 25 min on 32 vCPUs (AMD EPYC).", "Together these used 15 vCPU-hours.", "Its runs, timed or not, include those on its pure end members."]}}